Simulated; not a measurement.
{"formula": "NiRe2O8", "space_group": "C2/m", "property": "band gap and magnetic moments under pressure", "method": {"name": "r²SCAN+U+rVV10 (U = 2.4 eV on Ni), from cells of slightly less and more volume with the shape and atoms relaxed, at 0 K", "program": "dft", "known_error": "In our tests of r²SCAN on nine mostly stiff crystals without moments, the gap's dE/d ln V was on average 1.0 eV from the measured one and its dE/dP 7 meV per GPa, though a soft crystal's error per GPa can be many times that, and those tests say nothing of a magnet's slopes."}, "notes": ["Its molecules, chains or layers are only weakly bound to one another, so the modulus, and any slope per GPa, is rough.", "The slopes leave out spin–orbit coupling, which can change them.", "The remaining notes are on the crystal's structure and ground state.", "In our tests on oxides of divalent Mn or Ni, the gap in r²SCAN with a U was mostly too narrow, by up to 1.8 eV.", "r²SCAN+U+rVV10 can choose the wrong magnetic order, or give one to a crystal that really has none."], "caution": "The crystal's structure or ground state is in some doubt; see the notes after the results.", "structure": {"cell": {"a": 9.624, "b": 5.747, "c": 5.658, "beta": 91.65}, "sites": [["Ni", "2a", 0, 0, 0], ["Re", "4i", 0.3277, 0, 0.294], ["O", "4i", 0.1483, 0, 0.2579], ["O", "4i", 0.3623, 0, 0.5924], ["O", "8j", 0.1069, 0.2506, 0.8335]], "relaxed_in": "r²SCAN+U+rVV10 (U = 2.4 eV on Ni)", "starting_structure": "a calculated one from the Materials Project"}, "values": {"gap_slope_with_pressure_meV_per_GPa": -210, "gap_slope_with_log_volume_eV": 2.04, "least_direct_gap_slope_with_log_volume_eV": 2.1, "log_moment_slope_with_log_volume": 0.0, "hydrostatic_bulk_modulus_GPa": 9.8}, "ground_state": {"method": "r²SCAN+U+rVV10", "program": "dft", "energy_above_hull_meV_per_atom": 0, "band_gap_eV": 3.78, "band_gap_with_spin_orbit_eV": 3.76, "magnetic_order": "ferromagnetic", "kind_of_order_is_decided_in_this_method": false}, "notes_on_the_results": {"notes": ["With 2% less and more volume (steps of 0.02 in ln V), and the shape and atoms relaxed, in the same magnetic order, the pressure changes by +0.22 and −0.18 GPa, which is a bulk modulus of 9.8 GPa. Each 1% of volume changes a by 0.12%, b by −0.12% and c by 0.99%, and the angles too.", "The r²SCAN+U+rVV10 gap changes by −41 meV when squeezed and by +41 meV when stretched, so dE/d ln V is 2.04 eV and dE/dP is −209.5 meV per GPa.", "The least direct gap changes by −41 meV when squeezed and by +43 meV when stretched, so its dE/d ln V is 2.10 eV and its dE/dP is −215.5 meV per GPa.", "The integral of the spin density's size, which is 0.19 μB per atom, changes by 0.00% when squeezed and by +0.01% when stretched, so d ln m/d ln V is 0.00. The net moment doesn't change.", "The remaining notes are on the crystal's structure and ground state.", "The crystal's relaxation began in space group P-3 with 11 atoms in the primitive cell, and didn't keep that symmetry.", "The magnetic order is undecided, since an order that lay near or below parallel spins in rougher runs has no final run on this structure."]}, "run_times": {"this_property": ["r²SCAN+U+rVV10 relaxation in a fixed cell, 9 runs (44 atoms, 84 k-points, spin-polarised): from 2.4 min (1 step) to 6.5 min (5 steps) on 16 vCPUs (AMD EPYC), summing to 47 min.", "r²SCAN+U+rVV10 single point, 2 runs (11 atoms, 280 k-points, spin-polarised): 15 to 17 s each on 16 vCPUs (AMD EPYC).", "r²SCAN+U+rVV10 single point with band energies, 3 runs (11 atoms, 280 k-points, spin-polarised): from 19 s (bands at 109 k-points) to 21 s (bands at 122 k-points) on 16 vCPUs (AMD EPYC), summing to 61 s.", "Together these used 13 vCPU-hours."]}}